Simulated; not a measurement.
{"formula": "C12H24CaCl2N6O7", "space_group": "C2", "property": "Seebeck coefficient against doping and temperature", "of": {"carriers": "electrons"}, "method": {"name": "Boltzmann equation at a constant relaxation time, on r²SCAN's bands with spin–orbit coupling and without rVV10", "program": "The DFT code and BoltzTraP2 26.3.1", "known_error": "In our only tests with gaps over 1 eV in r²SCAN, on three oxides and TiCoSb, whose gaps reach 2.2 eV, it fell short of all 14 measured coefficients, typically by a third. Our checks add no k-points between the lines that a note describes, so a value can occasionally be off by several times what they show, above all where many bands cross near an edge, as in a supercell."}, "notes": ["Each mass is that of one parabolic band with as many electrons and the same conductivity or Seebeck coefficient.", "While one sign of carrier conducts, the coefficient depends on how the relaxation time changes with energy, and not on its length. The second set of values has scattering in proportion to the density of states, which in doped crystals missed measurements by more, nearly always falling short, and sometimes had the wrong sign.", "The highest power factor is sought among the dopings of 10¹⁷ to 10²¹ per cm³ that give the coefficient the carriers' own sign, and leave the Fermi level within 0.5 eV of the gap.", "Doping only moves the Fermi level in the static crystal's bands, which is crude at 10²¹ per cm³. Phonon drag and polarons are left out, and whether the crystal can be so doped or so heated isn't calculated.", "The remaining notes are on the crystal's structure and ground state.", "The gap in r²SCAN+rVV10 is typically 20 to 30% too narrow, by our tests."], "caution": "Some of these results are doubtful; see the notes after them.", "values": {"net_doping_per_cm3": [1e+18, 1e+19, 1e+20, 1e+21], "seebeck_coefficient_microvolt_per_K": {"300 K": [-755, -557, -358, -152], "600 K": [-779, -581, -382, -177], "900 K": [-796, -598, -399, -196]}, "seebeck_coefficient_with_scattering_by_density_of_states_microvolt_per_K": {"300 K": [-752, -553, -355, -154], "600 K": [-788, -590, -391, -189], "900 K": [-816, -618, -419, -220]}, "seebeck_coefficient_by_axis_microvolt_per_K": {"best conducting": {"300 K": [-757, -559, -359, -150], "600 K": [-772, -574, -375, -168], "900 K": [-785, -587, -388, -183]}, "second": {"300 K": [-751, -553, -355, -160], "600 K": [-796, -597, -398, -198], "900 K": [-813, -615, -416, -214]}, "third": {"300 K": [-736, -537, -339, -140], "600 K": [-819, -621, -423, -233], "900 K": [-887, -688, -491, -299]}}, "conductivity_over_relaxation_time_1e18_per_ohm_m_s": {"300 K": [0.005, 0.05, 0.5, 4.6], "600 K": [0.0035, 0.035, 0.35, 3.2], "900 K": [0.0027, 0.026, 0.26, 2.4]}, "conductivity_over_relaxation_time_by_axis_1e18_per_ohm_m_s": {"best conducting": {"300 K": [0.011, 0.11, 1.1, 11], "600 K": [0.0077, 0.077, 0.77, 6.9], "900 K": [0.0056, 0.056, 0.55, 5.0]}, "second": {"300 K": [0.0034, 0.034, 0.33, 3.0], "600 K": [0.0025, 0.025, 0.25, 2.4], "900 K": [0.0021, 0.021, 0.21, 1.9]}, "third": {"300 K": [0.0004, 0.004, 0.04, 0.33], "600 K": [0.00029, 0.0029, 0.029, 0.27], "900 K": [0.0003, 0.003, 0.03, 0.3]}}, "fermi_level_above_the_conduction_band_bottom_eV": {"300 K": [-0.18, -0.12, -0.06, 0.01], "600 K": [-0.4, -0.28, -0.16, -0.03], "900 K": [-0.62, -0.45, -0.27, -0.08]}, "conductivity_mass_in_electron_masses": {"300 K": [5.6, 5.6, 5.7, 6.1], "600 K": [8.0, 8.0, 8.1, 8.9], "900 K": [11, 11, 11, 12]}, "seebeck_mass_in_electron_masses": {"300 K": [7.6, 7.6, 7.5, 6.2], "600 K": [4.6, 4.6, 4.5, 3.9], "900 K": [3.5, 3.5, 3.4, 3.1]}, "highest_power_factor_over_relaxation_time_1e10_W_per_m_K2_s": {"300 K": 11, "600 K": 10, "900 K": 9.3}, "doping_at_that_power_factor_per_cm3": {"300 K": 7e+20, "600 K": 8e+20, "900 K": 1e+21}, "seebeck_coefficient_at_that_power_factor_microvolt_per_K": {"300 K": -191, "600 K": -198, "900 K": -200}, "gap_of_these_bands_eV": 4.94}, "structure": {"cell": {"a": 20.561, "b": 5.013, "c": 10.651, "beta": 115.81}, "sites": [["Ca", "2a", 0, 0.0121, 0], ["C", "4c", 0.0766, 0.517, 0.9199], ["C", "4c", 0.1001, 0.3854, 0.8168], ["C", "4c", 0.1806, 0.3201, 0.8939], ["C", "4c", 0.2122, 0.1959, 0.8061], ["C", "4c", 0.2255, 0.9084, 0.6684], ["C", "4c", 0.2278, 0.7715, 0.21], ["O", "2b", 0, 0.9851, 0.5], ["O", "4c", 0.064, 0.763, 0.9063], ["O", "4c", 0.0743, 0.3689, 0.0126], ["O", "4c", 0.0872, 0.9511, 0.2351], ["N", "4c", 0.0858, 0.5665, 0.6979], ["N", "4c", 0.1836, 0.9678, 0.7298], ["N", "4c", 0.2205, 0.5866, 0.2977], ["H", "4c", 0.0324, 0.1024, 0.4816], ["H", "4c", 0.0339, 0.6364, 0.6564], ["H", "4c", 0.0692, 0.2021, 0.7764], ["H", "4c", 0.0779, 0.8033, 0.2846], ["H", "4c", 0.0941, 0.1069, 0.2951], ["H", "4c", 0.0928, 0.4735, 0.6183], ["H", "4c", 0.1208, 0.7352, 0.7238], ["H", "4c", 0.1793, 0.5769, 0.3261], ["H", "4c", 0.1856, 0.1873, 0.9791], ["H", "4c", 0.1898, 0.9322, 0.1671], ["H", "4c", 0.2101, 0.5024, 0.9412], ["H", "4c", 0.2182, 0.7405, 0.6002], ["Cl", "4c", 0.0919, 0.4408, 0.4113]], "relaxed_in": "r²SCAN+rVV10", "starting_structure": "a measured one from the Crystallography Open Database"}, "ground_state": {"method": "r²SCAN+rVV10", "program": "dft", "energy_above_hull_meV_per_atom": 126, "magnetic_order": "none"}, "notes_on_the_results": {"notes": ["The electrons are so heavy that they may hop rather than move in bands, which the calculation assumes.", "The bands have a gap of 4.94 eV, against a gap of 4.94 eV without spin–orbit coupling.", "Within 0.3 eV of their bottom, the conduction bands have minima at the zone-boundary point k = (1, 0, 0) (one valley), at the zone-boundary point k = (0.5, 0.5, 0) (one valley, 0.01 eV higher), at the zone-boundary point k = (0.5, 0.5, 0) (one valley, 0.03 eV higher), at Γ (one valley, 0.08 eV higher) and further off at other points. Here k is in the reciprocal axes of the conventional cell. Valleys with a barrier of under 15 meV between them count as one. Where two bands cross, the interpolation can make the crossing look like a valley.", "The sums count the calculated bands' states within 1.2 eV of the band edges, with BoltzTraP2's limit on the Fermi function's argument (fd._FD_XMAX) set to 60. For the second set, our script finds the mean squared velocity at each energy in bins of 0.005 meV, on up to eight randomly shifted k-meshes.", "BoltzTraP2 interpolated the bands from 889 k-points that symmetry leaves distinct, and misses further points near the edges by about 1 meV. The crystal's lattice planes lie up to 9.6 Å apart, so each k-point near a band edge was put on a line of 16 across the zone, at right angles to those planes. As a check, the sums were repeated with lines of half as many, and with a Fourier series that is smoother from one line to the next, each time with other random shifts. That changes the given tables of Seebeck coefficients and conductivities by 4% or less, with a coefficient's size taken as at least 86 μV/K and at most 500.", "The values without an axis are for grains of all orientations side by side. In so low a symmetry the axes are the conductivity's principal ones, which are found anew at each doping and temperature. It can conduct under 5% as well along the third as it does at best, so the coefficient there is of little use."]}, "run_times": {"this_property": ["r²SCAN single point, 2 runs (52 atoms): 10 s (24 k-points) and 26 s (80 k-points) on 16 vCPUs (AMD EPYC).", "r²SCAN single point with band energies, 3 runs (52 atoms, 24 k-points): from 23 s (bands at 30 k-points) to 40 s (bands at 58 k-points) on 16 vCPUs (AMD EPYC), summing to 97 s.", "r²SCAN+SOC single point with band energies, 2 runs (52 atoms, 24 k-points): 54 s (bands at 28 k-points) and 2.9 min (bands at 102 k-points) on 16 vCPUs (Intel Xeon).", "r²SCAN+SOC single point with band energies, 4 runs (52 atoms, 24 k-points): from 7.2 min to 9.4 min (both of those: bands at 198 k-points) on 16 vCPUs (Intel Xeon), summing to 32 min.", "BoltzTraP2, band interpolation and Boltzmann transport, 3 runs (52 atoms, 28 bands): from 24 s (453 irreducible k-points) to 45 s (889 irreducible k-points) on 4 vCPUs (AMD EPYC), summing to 98 s.", "BoltzTraP2, band interpolation and search for valleys (52 atoms, 28 bands, 102 irreducible k-points): 2 s on 4 vCPUs (AMD EPYC).", "Together these used 10 vCPU-hours."]}}